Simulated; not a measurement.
{"film": "W", "face": "W(110)", "precursor": "W((CH3)3CN)2(N(CH3)2)2", "co_reactants": ["CH3CH2I", "H2"], "about": "A calculated cycle of thermal atomic layer deposition (ALD), in growth on one face of the film itself, so it says nothing of nucleation on another material. Its values are calculated, and use a measurement only where they say so. The precursor and the process may never have been tried, and volatility wasn't calculated. * marks an adsorbed species, (g) a gas and (s) a solid. Formulas show which atoms are joined, and no multiple bonds.", "caveat": "In rev-vdW-DF2's tests of this slab with Cl, CO and an adatom, a finer k-mesh than the energies' moved an energy of adsorption by up to 0.04 eV (2.1%), a wider cell (where the site was the same) by 0.010 eV (0.5%), and more held layers by 0.02 eV (0.8%), where the percentages are of those energies' mean size.", "series": ["Thermal ALD on W(110) with CH3CH2I and then H2, in which the metal's precursor changes", "Thermal ALD on W(110) from W((CH3)3CN)2(N(CH3)2)2, in which the co-reactant changes", "Thermal ALD from W((CH3)3CN)2(N(CH3)2)2 and CH3CH2I and then H2, in which the film or its face changes"], "conditions": "W((CH3)3CN)2(N(CH3)2)2 at 10 Pa for 2 s, then CH3CH2I at 100 Pa for 10 s, then H2 at 100 Pa for 10 s, each followed by 5 s in vacuum.", "method": {"slab": "The slab was cut from the crystal at rev-vdW-DF2's lattice (a = 3.172 Å), and is 6.7 Å thick, with its lowest 50% of atoms held.", "dft": "Plane-wave PAW DFT in our DFT code. Each adsorbed fragment and each step was calculated alone on a slab about 11 to 14 Å wide. Learned potentials proposed poses and paths, and rev-vdW-DF2 gave the structures and the adsorbates' harmonic vibrations. r²SCAN+rVV10, optB88-vdW and RPBE are single points on those. optB88-vdW is close kin to rev-vdW-DF2, so their agreement shows little. RPBE has no dispersion, and can leave a molecule unbound on those structures, which acts as a false barrier to its landing, so its kinetics means little for bulky precursors.", "network": "The steps were listed by rule: the loss of each ligand, the scissions of small fragments, chosen transfers of H and of ligands, and the ways to volatile products. A step outside that list may be faster. A metal complex or silane that any of our cycles doses is taken only in the pose in which it lands, even where a step makes it on the face. Some have a form that is lower by 0.2 to about 2 eV, so such a step can be far too slow. A larger ligand breaks down only by the one or two routes that a rough search with the learned potential PET-MAD found easiest, and takes H in one order. That choice matters: for one Ru precursor, adding other cycles' carbon fragments cut the growth 7 to 600 times, and the precursor's own deposition thousands of times.", "rates": "Harmonic transition-state theory, on the adsorbates' own modes less a saddle's lowest, with those under 50 cm⁻¹ raised to that, and ideal gases with their full entropy. There's no tunnelling, and equivalent paths count once. Diffusion and a molecule's landing in its adsorbed state are assumed to have no barrier. An atom joins or leaves a solid, with no barrier, as a bare adatom. On a flat face a lone one usually lies well above the solid, so the last ligand may leave more easily at a real step or island. A metal atom can also do so with one of the face's O, as at a kink, and in a further run with one halogen. Either can give etching, which may or may not be real. Where DFT's layers of a compound film's own elements, or of Al or Zn, gather into islands, atoms also pass straight between those and the solids, which can speed etching as well as growth, though a step's values are a lone adatom's. Other atoms first have to leave theirs.", "simulation": "Our own mean-field rate equations, with 15 sites a nm² and nothing fitted to measurements, ran from the clean face for up to 100 cycles. Residues can go on building up for thousands, so even a growth that isn't marked as still changing may later fall, or stop. By-products never return, one with a metal, Si or B but no C or H leaves no faster than its vapour pressure in that functional allows (where it isn't also a reactant, and the calculated solids and 100 Pa of O2 can make it up; RPBE's is often many powers of ten above the others', and can give false etching), and the face keeps its structure. In a cycle, residues stay on top and block the face, and a solid that their chemical potentials favour is only noted. The precursor was also run by itself, on the steps that all its cycles on this face share, and once more with its metal's carbides, nitrides, oxides and phosphides free to grow and one atomic layer of the film within reach. Any carbon of its own can also become graphite, with no barrier, in a third such run, and in no other. In those three its own O, and its N except on a nitride, are crowded as its other fragments are. No other solid has a surface of its own, so the model can miss the growth of an oxide that ends a real window. The cycles ended sooner only where they repeated exactly, or were very slow to integrate. Any others are marked as still changing if their deposit varied by over 5% plus 0.005 atoms a nm² in the last 30, unless they swing. A swing's mean can depend on the time steps. Bare foreign adatoms that are under 1e-20 a site name no solid, unless the face also holds islands of them, or bare carbon chains. A gas whose solids weren't calculated is assumed to have another halide's vapour pressure: WI3 takes WCl3's and WI4 takes WCl4's. In rev-vdW-DF2 at 300 °C, 37 pairs of one metal's like chlorides, bromides and iodides, of which at least one was under 100 Pa, differed by a mean 0.8 powers of ten (6% of the free energy of vaporisation), and Mo's and Rh's fluorides by up to 4.", "crowding": "A fragment's binding weakens as in DFT's layers of it, or of one with the same two or more atoms other than H, and steeply beyond the densest, which a small cell can make too sharp for a large ligand. Any other, and NH3, is raised by the layer's spreading pressure times its van der Waals footprint, and if it's volatile by at most its binding. Any attraction in DFT's layers is left out, unless single atoms gather into islands. A gas with a calculated vapour pressure counts as volatile above 1e-4 Pa, a sharp switch that can itself start or stop the growth. Only this cycle's own layers lend their curves, so another cycle on this face may crowd the same fragment differently. A molecule that may lie on top of the layer takes almost no room, so one that evaporates slowly can pile up past a layer. A metal complex's saddle is raised as its reactants are, and any other by the mean of its two sides. There are no hydrogen bonds between unlike species, so NH3 and H2O are hindered too much. In 5678 of our rev-vdW-DF2 calculations of a fragment or a saddle in a layer of another, made after this rule was chosen, the mean rise was 0.52 eV, and 0.80 eV by this rule, whose mean error was 0.50 eV (77% of the rises' mean size). 40% of those layers were of O, CO, Cl or F, and 75% on pure metals. A full layer can jam, since a step's products need their whole size in it, which can give a false lack of growth. Growth can be very sensitive to those sizes: making one residue 7% smaller cut one cycle's a hundredfold, and giving fragments that differ only in H their own sizes, in place of one, moved some onsets by over 200 K, in several functionals alike. The model also assumes that H crowds only H, that bare metal atoms crowd only each other, that a co-reactant's own O, N, halogen, Si, B, Al or Zn species crowd only each other (but for O beside a halide or oxide precursor), and that all the rest crowd each other. In DFT's layers those groups do crowd each other. The assumption stands in for a real layer's defects and for reactions on top of it, so the groups' amounts can add up to more than a real face holds. One further run has a single group. Where a layer was calculated in two cells, and its lone fragment binds more strongly in the wider one than in the narrower, that gain is left out, as is any smaller repulsion."}, "checks_against_measurements": ["This model missed our pass mark against published processes (70% of each outcome right, and temperatures within 50 K, better than guessing their median and 75% in order). So did an earlier version, whose cases guided its changes. It ran at its own doses, on flat faces, and is fitted to no case, but wasn't built blind to any. Growth counted, self-limited or not, at any temperature that the paper tried, unless one foreign solid stayed favoured. The figures are rev-vdW-DF2's. Its new cases are too few for a pass. Of 6 processes that grew the metal, it grew it in 3, but all of those are just old cases with one more dose. In 6 that grew an oxide or a nitride, it grew no metal, but nothing else either. For 7 precursors, its temperatures of decomposition were a mean 219 K from the published ones (42% of the absolute temperature; +162 K with its sign), or 120 K (23%; +40 K) if their carbon can become graphite, against 85 K for guessing their median. Many of the published ones are only upper bounds, and one is disputed. On the old cases, which are no test of the changes, it grew the metal in 19 of the 24 that did (RPBE in 4, and rev-vdW-DF2 in 2 if every adsorbate crowds every other), and wrongly in 3 of the 11 that didn't. It was off by 78 K (16%; +58 K) in 18 lowest reported temperatures of growth, against 47 K for guessing, and by 267 K (50%; +255 K) in 8 of decomposition, or 126 K (24%; +37 K) with graphite, against 86 K. Temperatures outside 50 to 650 °C count as those ends, and without graphite 9 of the 15 precursors didn't decompose below 650 °C. Most of the processes that grew the metal burn the ligands of Ru, Rh or Ir, and none confirms the model's growth from a chloride, or of a silicide or an aluminide.", "The model also missed our pass mark on published processes for Co, Cu, Ni, Pt, W and four nitrides, with no silicide or aluminide among them. They were listed beforehand, but the model was then changed after runs on closely related cycles, and a few weren't calculated. In rev-vdW-DF2 it grew the metal in 13 of 15 that did (7 if every adsorbate crowds every other, and 4 in RPBE), though two of those were only a Cu precursor's own decomposition. The count stayed at 13 until more of nitrogen's steps were added, which made it 14, but that came after these results had been seen, so the gain is no test. It grew the metal in just 2 of 12 more that had been set aside as poorer tests. It grew a conducting nitride in 2 of 10 that did, and only from 450 °C. Of 28 that gave an oxide, another nitride or nothing, it wrongly grew the conductor in 11 (4 with that crowding), and nothing in 14. With O₂ or O₃ as the only co-reactant, all 12 processes of Co, Cu, Ni and W really gave oxides, but it gave the metal in 7. It was off by a mean 122 K (23% of the absolute temperature; +89 K with its sign) in 11 lowest reported temperatures of growth, most of all on the nitrides, against 79 K for guessing their median. In 11 temperatures of decomposition, many only bounds and none on Cu or Ni, it was off by 264 K (51%; +264 K), or 135 K (26%; +84 K) with graphite, against 66 K. Those figures count as 650 °C the 2 that didn't grow below that, and the 7 that didn't decompose (1 with graphite).", "Against the tabulated enthalpies of 26 whole reactions of 12 precursors (halides, carbonyls and RuO₄), for each molecule of precursor, the mean absolute error was 1.57 eV (47% of the mean size) in rev-vdW-DF2, 1.59 (47%) in r²SCAN+rVV10, 1.94 (57%) in optB88-vdW and 1.76 (52%) in RPBE. Every one was too far uphill in every method, so the methods' spread doesn't show this error. VASP repeated three of them in all but RPBE, and was a further 0.05 to 0.36 eV uphill (2% to 13% of the error). In rev-vdW-DF2, 93 differences between them of over 0.3 eV (5.1 on average) were 15% off, and 95% had the right sign. So rev-vdW-DF2 missed our pass mark (0.5 eV and 15%). For 3 that burn two precursors' ligands, the mean absolute error was 5.53 eV (8.9% of the mean size) in rev-vdW-DF2, 4.46 (7.1%) in r²SCAN+rVV10, 5.67 (9.1%) in optB88-vdW and 4.88 (7.8%) in RPBE. So rev-vdW-DF2 missed our pass mark (the same).", "Against 15 barriers of small molecules on Ru, Rh, Ir and NiAl, derived from measurements (three are those of functionals that match molecular beams, one of them RPBE), the mean absolute error was 0.41 eV (46% of the mean size) in rev-vdW-DF2, 0.50 (55%) in r²SCAN+rVV10, 0.35 (39%) in optB88-vdW and 0.16 (18%) in RPBE. On average rev-vdW-DF2 put the 7 from the gas 0.56 eV (77%) too low, the 5 splittings on the surface 0.29 eV (31%) too low and the 3 recombinations 0.28 eV (22%) too high. In rev-vdW-DF2, 29 differences between them of over 0.2 eV (0.87 on average) were 58% off, and 86% had the right sign. So rev-vdW-DF2 missed our pass mark (0.2 eV and 25%, with differences under 50% off and 85% right in sign). RPBE met it. Trends between faces are barely tested. No measured case had a halogen, a precursor or a large ligand, or was on Mo or a silicide.", "Against 9 binding energies of H, O and small molecules on Ru, Rh and Ir, derived from measurements, the mean absolute error was 0.33 eV (29% of the mean size) in rev-vdW-DF2, 0.49 (43%) in r²SCAN+rVV10, 0.33 (29%) in optB88-vdW and 0.29 (25%) in RPBE. In rev-vdW-DF2, all of them were too strong. RPBE's error is mostly that of NH₃ and two alkanes, which it binds too weakly or not at all. In rev-vdW-DF2, 7 differences between them of over 0.2 eV (0.61 on average) were 25% off, and 100% had the right sign. So rev-vdW-DF2 missed our pass mark (0.2 eV and 25%, with differences under 50% off and 85% right in sign). Trends between faces are barely tested. No measured case had a halogen, a precursor or a large ligand, or was on Mo or a compound."], "this_network": {"fragments": 88, "steps": {"with a saddle": 117, "with no saddle on their lowest proposed path": 4, "with an estimated top": 5, "dropped, since a fragment of theirs falls apart by itself": 2}, "layers": 14}, "how_steps_are_given": "Each functional's list is the reaction energy and the barrier (electronic, in eV), and log10 of the rate constant per second at 200, 300 and 400 °C. All are for the bare face, and count from reactants that lie apart, so crowding changes them. A rate is the constant times each reactant's coverage, and a landing's is for one site at its dose's pressure. The bonds and the prefactor are rev-vdW-DF2's, and the prefactor goes with the electronic barrier at 300 °C. The lists of fastest steps rank only scissions, chosen transfers and desorption, and not additions or most other reverse steps, which may be faster.", "cycle": {"simulation": "rev-vdW-DF2's at 400 °C", "outcome": "no growth of W, with solid WC favoured", "route": "A closed route for one unit of film, which doesn't run at any useful rate. It's pieced together from the commonest steps in any of that simulation's cycles, with a preference for taking up a co-reactant and for ordinary by-products. On balance this route takes up no CH3CH2I.", "net": {"reaction": "W((CH3)3CN)2(N(CH3)2)2(g) + 3 H2(g) → W(s) + 4 HCN(g) + 8 CH4(g)", "electronic energy, and free energy at 200, 300 and 400 °C with each gas at 1 bar, in eV": {"rev-vdW-DF2": [2.74, -3.5, -4.72, -5.92], "r²SCAN+rVV10": [2.74, -3.5, -4.72, -5.92], "optB88-vdW": [2.71, -3.53, -4.75, -5.95], "RPBE": [0.2, -6.04, -7.26, -8.46]}, "agreement": "The functionals agree on the sign at 300 °C, where they differ by up to 2.54 eV, or 47% of its mean size.", "by_other_methods": {"about": "Enthalpy at 298 K, partly from measurement. The gases and the solid's free atoms are in each method, in Gaussians, with rev-vdW-DF2's vibrations. The atoms condense by their elements' measured enthalpies of sublimation (CRC Handbook, 2000), and a compound forms from its elements in rev-vdW-DF2. It has no spin–orbit coupling, whose lowering of a heavy atom would put deposition further downhill. No rate or simulation uses it. Against the tabulated enthalpies of 12 reductions of gaseous halides and oxides by H₂, the mean absolute error was 0.46 eV (20% of the mean size) in ωB97M-V, 0.55 (23%) in ωB97M(2) and 0.35 (15%) in CCSD(T). So ωB97M-V missed our pass mark (0.5 eV and 15%). On the 26 reactions by which the slabs' methods were checked, the mean absolute error was 0.72 eV (21% of the mean size) in ωB97M-V, 0.85 (25%) in ωB97M(2) and 0.32 (9.4%) in CCSD(T). On the 3 that burn ligands, the mean absolute error was 1.68 eV (2.7% of the mean size) in ωB97M-V, 1.68 (2.7%) in ωB97M(2) and 0.32 (2.1%) in CCSD(T) (on the 1 that gave a value). No scored case had Rh or Ir.", "enthalpy_at_25_°C_eV": {"ωB97M-V": 0.86, "ωB97M(2)": 1.6}}}, "doses": [{"dose": "W((CH3)3CN)2(N(CH3)2)2", "sum": "W((CH3)3CN)2(N(CH3)2)2(g) → W(s) + 15 H2(g) + 6 C2* + 4 N*", "steps": [{"step": "W((CH3)3CN)2(N(CH3)2)2(g) → W((CH3)3CN)2(N(CH3)2)2*", "rev-vdW-DF2": [-4.58, 0.0, 3.6, 3.6, 3.5], "r²SCAN+rVV10": [-5.2, 0.0, 3.6, 3.6, 3.5], "optB88-vdW": [-4.61, 0.0, 3.6, 3.6, 3.5], "RPBE": [-0.61, 0.0, -0.2, -1.4, -2.1]}, {"step": "W((CH3)3CN)2(N(CH3)2)2* → W((CH3)3CN)2(N(CH3)2)* + N(CH3)2*", "rev-vdW-DF2": [-0.97, 0.19, 12.0, 12.3, 12.5], "r²SCAN+rVV10": [-1.11, 0.18, 12.1, 12.4, 12.6], "optB88-vdW": [-0.86, 0.2, 11.9, 12.2, 12.5], "RPBE": [-1.41, 0.0, 13.0, 13.1, 13.1], "bonds_at_the_saddle": "W–N 3.57 Å", "log10_prefactor": 14.0}, {"step": "W((CH3)3CN)2(N(CH3)2)* → W((CH3)3CN)2* + N(CH3)2*", "rev-vdW-DF2": [-0.44, 0.96, 2.8, 4.5, 5.7], "r²SCAN+rVV10": [-0.4, 1.01, 2.3, 4.1, 5.3], "optB88-vdW": [-0.46, 1.0, 2.4, 4.1, 5.4], "RPBE": [-0.55, 1.39, -1.8, 0.7, 2.5], "bonds_at_the_saddle": "W–N 2.59 Å", "log10_prefactor": 12.9}, {"step": "W((CH3)3CN)2* → W(CH3C(CH2)(CH3)N)((CH3)3CN)* + H*", "rev-vdW-DF2": [-0.76, 0.68, 6.2, 7.1, 7.8], "r²SCAN+rVV10": [-1.08, 0.5, 8.2, 8.8, 9.2], "optB88-vdW": [-0.46, 0.98, 3.1, 4.5, 5.6], "RPBE": [0.06, 1.5, -2.4, 0.0, 1.7], "bonds_at_the_saddle": "C–H 1.41 Å", "log10_prefactor": 13.2}, {"step": "W(CH3C(CH2)(CH3)N)((CH3)3CN)* → W((CH3)3CN)* + CH3C(CH2)(CH3)N*", "rev-vdW-DF2": [-0.15, 0.86, 5.2, 6.9, 8.0], "r²SCAN+rVV10": [-0.23, 1.01, 3.6, 5.5, 6.9], "optB88-vdW": [-0.17, 0.74, 6.5, 7.9, 8.9], "RPBE": [-0.37, 0.4, 10.2, 10.9, 11.5], "bonds_at_the_saddle": "W–C 3.19 Å", "log10_prefactor": 14.5}, {"step": "W((CH3)3CN)* → W(CH3C(CH2)(CH3)N)* + H*", "rev-vdW-DF2": [-0.2, 0.68, 6.5, 7.6, 8.3], "r²SCAN+rVV10": [-0.3, 0.7, 6.3, 7.4, 8.2], "optB88-vdW": [-0.15, 0.75, 5.8, 7.0, 7.8], "RPBE": [-0.17, 0.72, 6.1, 7.2, 8.0], "bonds_at_the_saddle": "C–H 1.49 Å", "log10_prefactor": 13.5}, {"step": "W(CH3C(CH2)(CH3)N)* → W* + CH3C(CH2)(CH3)N*", "rev-vdW-DF2": [-0.29, 0.15, 11.0, 11.3, 11.5], "r²SCAN+rVV10": [-0.36, 0.14, 11.1, 11.4, 11.6], "optB88-vdW": [-0.22, 0.16, 10.8, 11.1, 11.4], "RPBE": [-0.25, 0.21, 10.4, 10.8, 11.0], "bonds_at_the_saddle": "W–C 2.58 Å", "log10_prefactor": 12.6}, {"step": "CH3C(CH2)(CH3)N* → CH3C(CH3)N* + CH2*", "times": "2", "rev-vdW-DF2": [-0.38, 0.55, 8.2, 9.2, 9.8], "r²SCAN+rVV10": [-0.45, 0.53, 8.4, 9.3, 9.9], "optB88-vdW": [-0.34, 0.59, 7.8, 8.8, 9.5], "RPBE": [-0.37, 0.59, 7.7, 8.7, 9.5], "bonds_at_the_saddle": "C–C 2.09 Å", "log10_prefactor": 14.0}, {"step": "CH3C(CH3)N* → CH3C(CH2)N* + H*", "times": "2", "rev-vdW-DF2": [-0.7, 0.57, 8.0, 8.9, 9.5], "r²SCAN+rVV10": [-0.9, 0.59, 7.8, 8.7, 9.3], "optB88-vdW": [-0.58, 0.65, 7.2, 8.2, 8.9], "RPBE": [-0.59, 0.64, 7.3, 8.3, 9.0], "bonds_at_the_saddle": "C–H 1.54 Å", "log10_prefactor": 13.9}, {"step": "CH3C(CH2)N* → CH3C(CH)N* + H*", "times": "2", "rev-vdW-DF2": [-0.54, 0.35, 10.4, 10.9, 11.2], "r²SCAN+rVV10": [-0.64, 0.35, 10.4, 10.9, 11.3], "optB88-vdW": [-0.54, 0.39, 10.0, 10.6, 11.0], "RPBE": [-0.55, 0.37, 10.2, 10.7, 11.1], "bonds_at_the_saddle": "C–H 1.53 Å", "log10_prefactor": 14.0}, {"step": "CH3C(CH)N* → CH3CN* + CH*", "times": "2", "rev-vdW-DF2": [-0.93, 0.64, 7.1, 8.2, 8.9], "r²SCAN+rVV10": [-1.23, 0.55, 8.1, 9.0, 9.6], "optB88-vdW": [-0.84, 0.73, 6.1, 7.3, 8.2], "RPBE": [-0.96, 0.71, 6.3, 7.6, 8.4], "bonds_at_the_saddle": "C–C 1.91 Å", "log10_prefactor": 13.8}, {"step": "N(CH3)2* → CH3NCH2* + H*", "times": "2", "rev-vdW-DF2": [-0.93, 0.49, 8.7, 9.4, 9.9], "r²SCAN+rVV10": [-1.16, 0.49, 8.6, 9.3, 9.8], "optB88-vdW": [-0.8, 0.57, 7.8, 8.7, 9.3], "RPBE": [-0.86, 0.54, 8.1, 8.9, 9.5], "bonds_at_the_saddle": "C–H 1.47 Å", "log10_prefactor": 13.7}, {"step": "CH3NCH2* → CH3NCH* + H*", "times": "2", "rev-vdW-DF2": [-0.7, 0.27, 11.2, 11.6, 11.9], "r²SCAN+rVV10": [-0.89, 0.28, 11.1, 11.5, 11.8], "optB88-vdW": [-0.64, 0.3, 11.0, 11.4, 11.7], "RPBE": [-0.67, 0.29, 11.0, 11.4, 11.7], "bonds_at_the_saddle": "C–H 1.63 Å", "log10_prefactor": 14.0}, {"step": "CH3NCH* → CH3N* + CH*", "times": "2", "rev-vdW-DF2": [-1.26, 0.59, 7.2, 8.2, 8.9], "r²SCAN+rVV10": [-1.36, 0.69, 6.2, 7.4, 8.2], "optB88-vdW": [-1.29, 0.53, 7.8, 8.7, 9.4], "RPBE": [-1.3, 0.57, 7.4, 8.4, 9.1], "bonds_at_the_saddle": "C–N 2.00 Å", "log10_prefactor": 13.4}, {"step": "CH3CN* → CH2CN* + H*", "times": "2", "rev-vdW-DF2": [0.31, 0.92, 4.6, 6.1, 7.1], "r²SCAN+rVV10": [0.25, 0.96, 4.1, 5.7, 6.8], "optB88-vdW": [0.38, 1.0, 3.7, 5.4, 6.5], "RPBE": [0.41, 1.05, 3.2, 4.9, 6.1], "bonds_at_the_saddle": "C–H 1.59 Å", "log10_prefactor": 14.1}, {"step": "CH2CN* → CHCN* + H*", "times": "2", "rev-vdW-DF2": [-0.27, 0.78, 6.0, 7.2, 8.1], "r²SCAN+rVV10": [-0.45, 0.71, 6.8, 7.9, 8.6], "optB88-vdW": [-0.16, 0.89, 4.8, 6.2, 7.2], "RPBE": [-0.13, 0.92, 4.5, 6.0, 7.0], "bonds_at_the_saddle": "C–H 1.43 Å", "log10_prefactor": 14.1}, {"step": "CHCN* → CN* + CH*", "times": "2", "rev-vdW-DF2": [-1.27, 0.35, 9.8, 10.4, 10.8], "r²SCAN+rVV10": [-1.48, 0.36, 9.7, 10.3, 10.8], "optB88-vdW": [-1.31, 0.33, 10.0, 10.6, 11.0], "RPBE": [-1.34, 0.35, 9.8, 10.4, 10.8], "bonds_at_the_saddle": "C–C 1.94 Å", "log10_prefactor": 13.5}, {"step": "CH3N* → CH2N* + H*", "times": "2", "rev-vdW-DF2": [-0.19, 0.52, 8.1, 8.8, 9.3], "r²SCAN+rVV10": [-0.3, 0.49, 8.4, 9.1, 9.6], "optB88-vdW": [-0.13, 0.6, 7.2, 8.1, 8.7], "RPBE": [-0.11, 0.62, 7.0, 7.9, 8.6], "bonds_at_the_saddle": "C–H 1.56 Å", "log10_prefactor": 13.4}, {"step": "CH2N* → HCN* + H*", "times": "2", "rev-vdW-DF2": [-0.84, 0.38, 10.5, 10.9, 11.3], "r²SCAN+rVV10": [-1.12, 0.27, 11.6, 11.9, 12.1], "optB88-vdW": [-0.72, 0.49, 9.3, 10.0, 10.5], "RPBE": [-0.79, 0.45, 9.7, 10.3, 10.7], "bonds_at_the_saddle": "C–H 1.45 Å", "log10_prefactor": 14.3}, {"step": "HCN* → CN* + H*", "times": "2", "rev-vdW-DF2": [-0.06, 1.19, 2.1, 4.1, 5.5], "r²SCAN+rVV10": [-0.16, 1.24, 1.5, 3.6, 5.1], "optB88-vdW": [-0.03, 1.22, 1.8, 3.8, 5.3], "RPBE": [-0.04, 1.24, 1.5, 3.6, 5.1], "bonds_at_the_saddle": "C–H 1.61 Å", "log10_prefactor": 14.5}, {"step": "CN* → C* + N*", "times": "4", "rev-vdW-DF2": [-0.63, 1.5, -2.3, 0.4, 2.3], "r²SCAN+rVV10": [-0.75, 1.57, -3.1, -0.3, 1.8], "optB88-vdW": [-0.63, 1.48, -2.1, 0.6, 2.5], "RPBE": [-0.54, 1.49, -2.2, 0.5, 2.4], "bonds_at_the_saddle": "C–N 1.85 Å", "log10_prefactor": 13.6}, {"step": "CH2* → CH* + H*", "times": "2", "rev-vdW-DF2": [-0.88, 0.18, 11.9, 12.1, 12.2], "r²SCAN+rVV10": [-1.08, 0.09, 12.8, 12.9, 12.9], "optB88-vdW": [-0.86, 0.22, 11.4, 11.7, 11.9], "RPBE": [-0.92, 0.15, 12.2, 12.3, 12.5], "bonds_at_the_saddle": "C–H 1.46 Å", "log10_prefactor": 13.7}, {"step": "CH* → C* + H*", "times": "8", "rev-vdW-DF2": [0.11, 1.28, 0.6, 2.8, 4.4], "r²SCAN+rVV10": [0.01, 1.27, 0.7, 2.9, 4.4], "optB88-vdW": [0.17, 1.33, 0.1, 2.3, 4.0], "RPBE": [0.25, 1.32, 0.2, 2.5, 4.1], "bonds_at_the_saddle": "C–H 1.58 Å", "log10_prefactor": 14.1}, {"step": "2 C* → C2*", "times": "6", "rev-vdW-DF2": [-0.17, 1.71, -4.8, -1.7, 0.5], "r²SCAN+rVV10": [-0.07, 1.87, -6.5, -3.1, -0.7], "optB88-vdW": [-0.24, 1.65, -4.1, -1.1, 1.0], "RPBE": [-0.37, 1.5, -2.5, 0.2, 2.2], "bonds_at_the_saddle": "C–C 2.04 Å", "log10_prefactor": 13.4}, {"step": "2 H* → H2*", "times": "15", "rev-vdW-DF2": [1.03, 1.07, 2.5, 4.6, 6.0], "r²SCAN+rVV10": [1.21, 1.23, 0.6, 3.0, 4.8], "optB88-vdW": [1.0, 1.05, 2.8, 4.7, 6.1], "RPBE": [1.01, 1.06, 2.7, 4.7, 6.1], "bonds_at_the_saddle": "H–H 1.05 Å", "log10_prefactor": 14.0}, {"step": "H2* → H2(g)", "times": "15", "rev-vdW-DF2": [0.43, 0.43, 10.3, 11.0, 11.5], "r²SCAN+rVV10": [0.58, 0.58, 8.8, 9.7, 10.4], "optB88-vdW": [0.37, 0.37, 11.0, 11.5, 11.9], "RPBE": [0.25, 0.25, 12.2, 12.6, 12.8], "log10_prefactor": 14.8}, {"step": "W* → W(s)", "reaction_energy_eV": {"rev-vdW-DF2": -1.3, "r²SCAN+rVV10": -1.36, "optB88-vdW": -1.22, "RPBE": -1.2}}]}, {"dose": "H2", "sum": "18 H2(g) + 6 C2* + 4 N* → 4 HCN(g) + 8 CH4(g)", "steps": [{"step": "H2(g) → H2*", "times": "18", "rev-vdW-DF2": [-0.43, 0.0, 5.8, 5.7, 5.7], "r²SCAN+rVV10": [-0.58, 0.0, 5.8, 5.7, 5.7], "optB88-vdW": [-0.37, 0.0, 5.8, 5.7, 5.7], "RPBE": [-0.25, 0.0, 5.8, 5.7, 5.7]}, {"step": "H2* → 2 H*", "times": "18", "rev-vdW-DF2": [-1.03, 0.04, 13.0, 13.1, 13.0], "r²SCAN+rVV10": [-1.21, 0.02, 13.0, 13.1, 13.1], "optB88-vdW": [-1.0, 0.06, 12.9, 12.9, 12.9], "RPBE": [-1.01, 0.05, 13.0, 13.0, 13.0], "bonds_at_the_saddle": "H–H 1.05 Å", "log10_prefactor": 13.4}, {"step": "C2* + H* → CHC*", "times": "6", "rev-vdW-DF2": [0.15, 1.16, 1.2, 3.4, 4.9], "r²SCAN+rVV10": [0.28, 1.31, -0.4, 2.0, 3.7], "optB88-vdW": [0.13, 1.17, 1.1, 3.3, 4.8], "RPBE": [0.12, 1.2, 0.8, 3.0, 4.6], "bonds_at_the_saddle": "C–H 1.61 Å", "log10_prefactor": 13.6}, {"step": "CHC* + H* → C2H2*", "times": "6", "rev-vdW-DF2": [0.01, 1.15, 1.4, 3.6, 5.1], "r²SCAN+rVV10": [0.11, 1.32, -0.4, 2.1, 3.8], "optB88-vdW": [-0.02, 1.16, 1.4, 3.5, 5.0], "RPBE": [-0.02, 1.19, 1.0, 3.2, 4.8], "bonds_at_the_saddle": "C–H 1.66 Å", "log10_prefactor": 13.7}, {"step": "C2H2* → 2 CH*", "times": "6", "rev-vdW-DF2": [-0.2, 1.08, 2.3, 4.3, 5.6], "r²SCAN+rVV10": [-0.34, 1.09, 2.2, 4.2, 5.5], "optB88-vdW": [-0.21, 1.08, 2.4, 4.3, 5.7], "RPBE": [-0.24, 1.09, 2.2, 4.2, 5.6], "bonds_at_the_saddle": "C–C 1.97 Å", "log10_prefactor": 13.8}, {"step": "CH* + H* → CH2*", "times": "8", "rev-vdW-DF2": [0.88, 1.07, 1.9, 3.9, 5.3], "r²SCAN+rVV10": [1.08, 1.17, 0.8, 3.0, 4.5], "optB88-vdW": [0.86, 1.09, 1.7, 3.7, 5.1], "RPBE": [0.92, 1.08, 1.8, 3.8, 5.2], "bonds_at_the_saddle": "C–H 1.46 Å", "log10_prefactor": 13.2}, {"step": "CH2* + H* → CH3*", "times": "8", "rev-vdW-DF2": [0.43, 1.01, 2.6, 4.5, 5.9], "r²SCAN+rVV10": [0.52, 1.14, 1.2, 3.4, 4.9], "optB88-vdW": [0.39, 1.0, 2.7, 4.6, 6.0], "RPBE": [0.39, 1.01, 2.6, 4.5, 5.9], "bonds_at_the_saddle": "C–H 1.69 Å", "log10_prefactor": 13.4}, {"step": "CH3* + H* → CH4*", "times": "8", "rev-vdW-DF2": [0.86, 1.56, -2.5, 0.6, 2.7], "r²SCAN+rVV10": [1.15, 1.82, -5.2, -1.7, 0.7], "optB88-vdW": [0.69, 1.47, -1.5, 1.3, 3.3], "RPBE": [0.42, 1.4, -0.8, 2.0, 3.9], "bonds_at_the_saddle": "C–H 1.50 Å", "log10_prefactor": 14.3}, {"step": "CH4* → CH4(g)", "times": "8", "rev-vdW-DF2": [0.12, 0.12, 11.3, 11.3, 11.3], "r²SCAN+rVV10": [0.15, 0.15, 11.0, 11.0, 11.1], "optB88-vdW": [0.15, 0.15, 10.9, 11.0, 11.0], "RPBE": [-0.07, 0.0, 13.0, 13.0, 12.7], "log10_prefactor": 12.4}, {"step": "CH* + N* → HCN*", "times": "4", "rev-vdW-DF2": [0.8, 1.77, -6.0, -2.7, -0.4], "r²SCAN+rVV10": [0.92, 1.96, -8.1, -4.4, -1.9], "optB88-vdW": [0.84, 1.75, -5.8, -2.6, -0.3], "RPBE": [0.83, 1.8, -6.4, -3.0, -0.7], "bonds_at_the_saddle": "C–N 2.00 Å", "log10_prefactor": 12.8}, {"step": "HCN* → HCN(g)", "times": "4", "rev-vdW-DF2": [3.62, 3.62, -20.9, -14.3, -9.6], "r²SCAN+rVV10": [4.06, 4.06, -25.6, -18.1, -12.9], "optB88-vdW": [3.44, 3.44, -19.0, -12.7, -8.3], "RPBE": [2.87, 2.87, -12.9, -7.7, -4.0], "log10_prefactor": 17.5}]}]}, "competing_reactions": {"fastest_steps_of_each_reactant_and_ligand": {"W((CH3)3CN)2(N(CH3)2)2*": [{"step": "W((CH3)3CN)2(N(CH3)2)2* → W((CH3)3CN)2(N(CH3)2)* + N(CH3)2*", "values": "as above"}, {"step": "W((CH3)3CN)2(N(CH3)2)2* → W(CH3C(CH2)(CH3)N)((CH3)3CN)(N(CH3)2)2* + H*", "rev-vdW-DF2": [-0.68, 0.55, 8.5, 9.3, 9.8], "r²SCAN+rVV10": [-0.81, 0.58, 8.1, 9.0, 9.6], "optB88-vdW": [-0.56, 0.64, 7.5, 8.5, 9.2], "RPBE": [-0.55, 0.68, 7.1, 8.2, 8.9], "bonds_at_the_saddle": "C–H 1.51 Å", "log10_prefactor": 14.1}, {"step": "W((CH3)3CN)2(N(CH3)2)2* → W((CH3)3CN)2(CH3NCH2)(N(CH3)2)* + H*", "rev-vdW-DF2": [-1.07, 0.54, 8.3, 9.1, 9.7], "r²SCAN+rVV10": [-1.29, 0.51, 8.5, 9.3, 9.8], "optB88-vdW": [-0.92, 0.7, 6.6, 7.7, 8.5], "RPBE": [-1.03, 0.88, 4.7, 6.1, 7.1], "bonds_at_the_saddle": "C–H 1.54 Å", "log10_prefactor": 13.8}, {"step": "W((CH3)3CN)2(N(CH3)2)2* → W((CH3)3CN)2(N(CH3)2)2(g)", "rev-vdW-DF2": [4.58, 4.58, -25.4, -16.9, -10.9], "r²SCAN+rVV10": [5.2, 5.2, -32.0, -22.3, -15.5], "optB88-vdW": [4.61, 4.61, -25.8, -17.2, -11.1], "RPBE": [0.61, 0.61, 13.0, 13.1, 13.1], "log10_prefactor": 23.4}], "CH3CH2I*": [{"step": "CH3CH2I* → CH2CH2I* + H*", "note": "In DFT further bonds parted beyond its top.", "rev-vdW-DF2": [-0.56, 0.09, 12.1, 12.1, 12.1], "r²SCAN+rVV10": [-0.78, 0.05, 12.5, 12.4, 12.4], "optB88-vdW": [-0.41, 0.13, 11.7, 11.7, 11.8], "RPBE": [-0.17, 0.27, 10.1, 10.5, 10.7], "bonds_at_the_saddle": "C–H 1.21 Å", "log10_prefactor": 12.9}, {"step": "CH3CH2I* → C2H2* + 3 H* + I*", "note": "Its top isn't a converged saddle, but is held where a learned potential's was. In DFT further bonds parted beyond its top. No minimum was found for CH3CHI*, whose pieces stand for it.", "rev-vdW-DF2": [-4.6, 0.11, 10.9, 11.0, 11.2], "r²SCAN+rVV10": [-5.37, 0.11, 10.9, 11.0, 11.2], "optB88-vdW": [-4.3, 0.12, 10.7, 10.9, 11.0], "RPBE": [-4.12, 0.18, 10.1, 10.4, 10.6], "log10_prefactor": 12.0}, {"step": "CH3CH2I* → CH3CH2I(g)", "rev-vdW-DF2": [1.35, 1.35, 2.3, 4.6, 6.3], "r²SCAN+rVV10": [1.56, 1.56, 0.1, 2.8, 4.7], "optB88-vdW": [1.32, 1.32, 2.6, 4.9, 6.5], "RPBE": [0.52, 0.52, 11.2, 12.0, 12.5], "log10_prefactor": 16.5}], "H2*": [{"step": "H2* → 2 H*", "values": "as above"}, {"step": "H2* → H2(g)", "values": "as above"}], "(CH3)3CN*": [{"step": "(CH3)3CN* → CH3C(CH2)(CH3)N* + H*", "rev-vdW-DF2": [-0.32, 0.85, 5.2, 6.5, 7.4], "r²SCAN+rVV10": [-0.48, 0.87, 5.0, 6.4, 7.3], "optB88-vdW": [-0.18, 0.95, 4.1, 5.6, 6.7], "RPBE": [-0.12, 0.98, 3.8, 5.3, 6.4], "bonds_at_the_saddle": "C–H 1.56 Å", "log10_prefactor": 14.0}], "N(CH3)2*": [{"step": "N(CH3)2* → CH3NCH2* + H*", "values": "as above"}]}, "the_precursor_alone": {"about": "One dose and purge of the precursor on the clean face at 400 °C, in rev-vdW-DF2's simulation.", "gases_given_off_less_taken_up_per_nm2": {"H2(g)": 11, "W((CH3)3CN)2(N(CH3)2)2(g)": -0.76, "N2(g)": 0.04, "CH3C(CH2)CH3(g)": 0.0084}, "left_on_each_nm2": {"C2*": 4.5, "N*": 2.9, "C*": 0.061}, "one_of_its_routes": "W((CH3)3CN)2(N(CH3)2)2(g) → W(s) + 15 H2(g) + 6 C2* + 4 N*", "steps": [{"step": "W((CH3)3CN)2(N(CH3)2)2(g) → W((CH3)3CN)2(N(CH3)2)2*", "values": "as above"}, {"step": "W((CH3)3CN)2(N(CH3)2)2* → W((CH3)3CN)2(N(CH3)2)* + N(CH3)2*", "values": "as above"}, {"step": "W((CH3)3CN)2(N(CH3)2)* → W((CH3)3CN)2* + N(CH3)2*", "values": "as above"}, {"step": "W((CH3)3CN)2* → W(CH3C(CH2)(CH3)N)((CH3)3CN)* + H*", "values": "as above"}, {"step": "W(CH3C(CH2)(CH3)N)((CH3)3CN)* → W((CH3)3CN)* + CH3C(CH2)(CH3)N*", "values": "as above"}, {"step": "W((CH3)3CN)* → W(CH3C(CH2)(CH3)N)* + H*", "values": "as above"}, {"step": "W(CH3C(CH2)(CH3)N)* → W* + CH3C(CH2)(CH3)N*", "values": "as above"}, {"step": "CH3C(CH2)(CH3)N* → CH3C(CH3)N* + CH2*", "times": "2", "values": "as above"}, {"step": "CH3C(CH3)N* → CH3C(CH2)N* + H*", "times": "2", "values": "as above"}, {"step": "CH3C(CH2)N* → CH3C(CH)N* + H*", "times": "2", "values": "as above"}, {"step": "CH3C(CH)N* → CH3CN* + CH*", "times": "2", "values": "as above"}, {"step": "N(CH3)2* → CH3NCH2* + H*", "times": "2", "values": "as above"}, {"step": "CH3NCH2* → CH3NCH* + H*", "times": "2", "values": "as above"}, {"step": "CH3NCH* → CH3N* + CH*", "times": "2", "values": "as above"}, {"step": "CH3CN* → CH2CN* + H*", "times": "2", "values": "as above"}, {"step": "CH2CN* → CHCN* + H*", "times": "2", "values": "as above"}, {"step": "CHCN* → CN* + CH*", "times": "2", "values": "as above"}, {"step": "CH3N* → CH2N* + H*", "times": "2", "values": "as above"}, {"step": "CH2N* → HCN* + H*", "times": "2", "values": "as above"}, {"step": "HCN* → CH* + N*", "times": "2", "rev-vdW-DF2": [-0.8, 0.97, 3.3, 5.0, 6.3], "r²SCAN+rVV10": [-0.92, 1.04, 2.6, 4.5, 5.8], "optB88-vdW": [-0.84, 0.92, 3.9, 5.5, 6.7], "RPBE": [-0.83, 0.98, 3.2, 5.0, 6.2], "bonds_at_the_saddle": "C–N 2.00 Å", "log10_prefactor": 13.6}, {"step": "CN* → C* + N*", "times": "2", "values": "as above"}, {"step": "CH2* → CH* + H*", "times": "2", "values": "as above"}, {"step": "CH* → C* + H*", "times": "10", "values": "as above"}, {"step": "2 C* → C2*", "times": "6", "values": "as above"}, {"step": "2 H* → H2*", "times": "15", "values": "as above"}, {"step": "H2* → H2(g)", "times": "15", "values": "as above"}, {"step": "W* → W(s)", "values": "as above"}]}, "by_thermodynamics": {"about": "Each reactant's most favourable overall reaction by itself or with the film, whatever its rate, among the calculated solids and this network's gases, by rev-vdW-DF2's free energy at 300 °C.", "W((CH3)3CN)2(N(CH3)2)2": {"reaction": "19 W(s) + W((CH3)3CN)2(N(CH3)2)2(g) → 4 W2N(s) + 12 WC(s) + 15 H2(g)", "electronic energy, and free energy at 200, 300 and 400 °C with each gas at 1 bar, in eV": {"rev-vdW-DF2": [-3.32, -14.01, -15.5, -17.01], "r²SCAN+rVV10": [-1.7, -12.39, -13.88, -15.39], "optB88-vdW": [-2.78, -13.46, -14.96, -16.47], "RPBE": [2.72, -7.97, -9.46, -10.97]}, "agreement": "The functionals agree on the sign at 300 °C, where they differ by up to 6.04 eV, or 45% of its mean size."}, "CH3CH2I": {"reaction": "5/2 W(s) + CH3CH2I(g) → 1/2 WI2(s) + 2 WC(s) + 5/2 H2(g)", "electronic energy, and free energy at 200, 300 and 400 °C with each gas at 1 bar, in eV": {"rev-vdW-DF2": [-0.76, -1.79, -1.91, -2.02], "r²SCAN+rVV10": [-0.57, -1.6, -1.71, -1.83], "optB88-vdW": [-0.78, -1.81, -1.93, -2.04], "RPBE": [0.36, -0.67, -0.79, -0.9]}, "agreement": "The functionals agree on the sign at 300 °C, where they differ by up to 1.14 eV, or 72% of its mean size."}, "H2": "none"}, "decomposition_in_the_gas": {"method": "Single points in Gaussian bases in our DFT code, on PBE0-D3(BJ) structures, for the single steps that a search with the learned potential OrbMol-v2 found likeliest. Saddles have transition-state theory's rates, and bonds that break without one a ceiling, from rejoining at every collision. The rates are for 10 Pa of the vapour in 100 Pa of N2, and are forward ones alone, so less is lost where the products rejoin. Surfaces, chains and routes of several steps aren't counted, and can be far faster. Against 5 measured rates of silanes' and aluminium alkyls' eliminations at high pressure, the rates were off by a mean factor of 18.1 in ωB97M-V, 19.8 in PBE0-D3(BJ) and 86.0 in r²SCAN-D4. As free-energy barriers, in ωB97M-V, 8 differences between them of over 0.2 eV (0.68 on average) were 29% off, and 100% had the right sign. So ωB97M-V missed our pass mark (tenfold, with differences under 50% off and 85% right in sign). No transition metal's rate was checked, nor the slowing at low pressure. These rates aren't in the simulation.", "W((CH3)3CN)2(N(CH3)2)2": {"fastest_at_400_°C": "W((CH3)3CN)2(N(CH3)2)2 → W((CH3)3CN)2(CH3NCH2) + HN(CH3)2", "log10 of the calculated channels' forward rate per second at 200, 300 and 400 °C": {"ωB97M-V": [-10.3, -5.3, -1.9], "PBE0-D3(BJ)": [-10.3, -5.1, -1.4], "r²SCAN-D4": [-8.5, -3.5, -0.1], "ωB97M(2)": [-10.2, -5.3, -1.8]}}, "CH3CH2I": {"fastest_at_400_°C": "CH3CH2I → C2H5 + I", "log10 of a ceiling on the calculated channels' forward rate per second at 200, 300 and 400 °C": {"ωB97M-V": [-9.1, -5.1, -2.4], "PBE0-D3(BJ)": [-9.4, -5.3, -2.5], "r²SCAN-D4": [-8.0, -4.2, -1.5], "ωB97M(2)": [-10.2, -6.0, -3.1], "CCSD(T)": [-10.0, -5.8, -3.0]}}, "H2": {"fastest_at_400_°C": "H2 → 2 H", "log10 of a ceiling on the calculated channels' forward rate per second at 200, 300 and 400 °C": {"ωB97M-V": [-39.8, -31.6, -25.8], "PBE0-D3(BJ)": [-38.0, -30.1, -24.5], "r²SCAN-D4": [-39.4, -31.3, -25.6], "ωB97M(2)": [-39.8, -31.6, -25.8], "CCSD(T)": [-40.2, -31.9, -26.1]}}}}, "simulated_growth": {"about": "Simulated every 25 °C. Growth is the metal's atoms a nm² in the last cycle, and counts from 0.15. It's unlimited, as in chemical vapour deposition, if it's over 30 or if a dose of the precursor by itself still deposits over a quarter as much after 200 to 1,900 s of it, on the shared steps, which lack any traps or routes that this cycle's add. That deposit may then still be changing, by tenfold or more. What one reactant deposits otherwise is named at about that share, and etching is a net loss of the metal. Such rates assume an endless supply of gas. Self-limited growth needn't be saturated, since the cycle may clear the residues that stop a reactant by itself. A window is where growth is self-limited, the metal's share of the deposit is within 9 at.% of the film's, the precursor doesn't go on depositing with its residues, and no foreign solid is named. One is named only if it's favoured at the end of every dose (in unlimited growth, of the precursor's), among the elements and the incomplete set of compounds, nearly all binary, that were calculated. The face also has to hold over one atom a nm² of each of its foreign elements, even if only in whole ligands, so a solid may be favoured within a window too. Of several, the one that gains most for each of its atoms is named, though another may be more stable. All four functionals put every checked deposition from a halide, a carbonyl or RuO4 too far uphill, by about half of its enthalpy's mean size, so a lack of growth, or etching, may be false even where they agree.", "doubt": "The precursor's carbon has no sink in the model's main runs, so any that stays shuts the face, and limits the growth by assumption. A lack of deposition by the precursor alone, or a window's upper end, is therefore no sign that it's stable. In the other limit, if its carbon can also become graphite with no barrier, which may be too easy, the precursor alone first goes on depositing at 450 °C in rev-vdW-DF2. Only bare C atoms and chains become graphite, so any other fragments can jam the face, and delay that by over 100 K.", "rev-vdW-DF2": {"outcomes": {"50 to 75 °C": "no growth of W, with solid C favoured", "100 to 650 °C": "no growth of W, with solid WC favoured"}, "°C": [100, 150, 200, 250, 300, 350, 400], "W in a cycle": [0, 0, 0, 0, 0, 0, 0], "W from the precursor alone, with no sink for its carbon": [0, 0, 0, 0, 0, 0, 0], "W from the precursor alone, if its residues can form solids, and its carbon graphite, with no barrier": [0, 0, 0, 0, 0, 0, 0.022], "C left in broken ligands by its first dose": [12, 12, 11, 10, 10, 9.5, 9.0], "at_400_°C_where_the_cycles_give_no_growth": {"left_on_each_nm2": {"C2*": 7.0, "I*": 3.6}}}, "r²SCAN+rVV10": {"outcomes": {"50 °C": "no growth of W, with solid C favoured", "75 to 650 °C": "no growth of W, with solid WC favoured"}, "°C": [100, 150, 200, 250, 300, 350, 400], "W in a cycle": [0, 0, 0, 0, 0, 0, 0], "W from the precursor alone, with no sink for its carbon": [0, 0, 0, 0, 0, 0, 0], "W from the precursor alone, if its residues can form solids, and its carbon graphite, with no barrier": [0, 0, 0, 0, 0, 0, 0], "C left in broken ligands by its first dose": [11, 12, 11, 10, 10, 9.8, 9.5], "at_400_°C_where_the_cycles_give_no_growth": {"left_on_each_nm2": {"C2*": 7.0, "I*": 3.1}}}, "optB88-vdW": {"outcomes": {"50 to 125 °C": "no growth of W, with solid C favoured", "150 to 275 °C": "no growth of W, with solid WC favoured", "300 °C": "no growth of W, with solid C favoured", "325 °C": "no growth of W, with solid WC favoured", "350 to 425 °C": "no growth of W, with solid C favoured", "450 to 650 °C": "no growth of W, with solid WC favoured"}, "°C": [100, 150, 200, 250, 300, 350, 400], "W in a cycle": [0, 0, 0, 0, 0, 0, 0], "W from the precursor alone, with no sink for its carbon": [0, 0, 0, 0, 0, 0, 0], "W from the precursor alone, if its residues can form solids, and its carbon graphite, with no barrier": [0, 0, 0, 0, 0, 0, 0.022], "C left in broken ligands by its first dose": [9.0, 12, 11, 10, 9.8, 9.5, 8.8], "at_400_°C_where_the_cycles_give_no_growth": {"left_on_each_nm2": {"C2*": 7.0, "I*": 4.0, "C*": 0.055}}}, "RPBE": {"outcomes": {"50 to 650 °C": "no growth of W, with solid WC favoured"}, "°C": [100, 150, 200, 250, 300, 350, 400], "W in a cycle": [0, 0, 0, 0, 0, 0, 0], "W from the precursor alone, with no sink for its carbon": [0, 0, 0, 0, 0, 0, 0], "W from the precursor alone, if its residues can form solids, and its carbon graphite, with no barrier": [0, 0, 0, 0, 0, 0, 0], "C left in broken ligands by its first dose": [1.1, 0.96, 1.1, 2.8, 2.0, 1.3, 0.81], "at_400_°C_where_the_cycles_give_no_growth": {"left_on_each_nm2": {"C2*": 6.2, "I*": 3.6, "C*": 0.061}}}, "rev-vdW-DF2, if every adsorbate crowds every other": {"50 to 650 °C": "no growth of W, with solid WC favoured"}, "rev-vdW-DF2, if a metal atom can join or leave the film with one halogen, as at a kink": {"50 to 75 °C": "no growth of W, with solid C favoured", "100 to 650 °C": "no growth of W, with solid WC favoured"}}, "one_simulated_cycle": {"about": "Cycle 100 of rev-vdW-DF2's simulation at 400 °C, on each nm². Only the largest amounts are given.", "doses": [{"dose": "W((CH3)3CN)2(N(CH3)2)2", "gases_given_off_less_taken_up": {}, "left_after_its_purge": {"C2*": 7.0, "I*": 3.6}}, {"dose": "CH3CH2I", "gases_given_off_less_taken_up": {"H2(g)": 0.023, "CH3CH2I(g)": -0.0093}, "left_after_its_purge": {"C2*": 7.0, "I*": 3.6}}, {"dose": "H2", "gases_given_off_less_taken_up": {"H2(g)": -0.019, "C2H4(g)": 0.0089}, "left_after_its_purge": {"C2*": 7.0, "I*": 3.6}}], "atoms_still_piling_up_in_each_cycle": {"I": 0.0088}}, "simulated_window_up_to_400_°C": {"rev-vdW-DF2": "none", "r²SCAN+rVV10": "none", "optB88-vdW": "none", "RPBE": "none", "agreement": "No functional has one.", "rev-vdW-DF2, if every adsorbate crowds every other": "none", "rev-vdW-DF2, if a metal atom can join or leave the film with one halogen, as at a kink": "none"}}